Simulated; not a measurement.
{"material": "amorphous HfTiO₄ on Ge", "family": "amorphous insulators on silicon, germanium and other cubic channels", "design": {"channel": "Ge", "host": "Ti", "guest": "Hf", "share": 0.5, "nitrogen": 0}, "what": "one periodic stack of amorphous HfTiO₄ and Ge(001), with two interfaces", "formula": "Hf21Ti21Ge88O100", "method": "A stack is periodic, with two abrupt interfaces on Ge(001), and has no native oxide, interlayer, hydrogen or fixed charge. The insulator has just enough extra anions to take the electrons of the faces' cut bonds. The insulator was melted and quenched between the faces by the learned potential PET-MAD, with every mass set to 25 u, under restraints that keep the channel whole, its back bonds free of anions, the anions apart and the film unpolarised. Then r²SCAN relaxed it for up to about eight steps at one k-point, with the channel's inner planes held, and lined up the two sides by the potentials at their atoms. The insulator's edges are medians over 6 cells of the glass alone, which PET-MAD quenched and r²SCAN relaxed. They are from PBE0 with 1/ε∞ of exact exchange, in one snapshot of PET-MAD's zero-point and 300 K vibrations. The channel's edges are HSE06's at r²SCAN's lattice, with the valence edge raised as spin–orbit coupling raises r²SCAN's. The code is our DFT code, but for the channel's lattice and spin–orbit shift and the glass's ε∞, which are VASP's.", "check_against_measurements": {"summary": "This method failed its check, against internal photoemission from one group on 12 channels and photoemission from seven groups on silicon. Between channels, a change in the insulator's conduction edge over the channel's valence edge was 0.68 eV off (root mean square), where 0.5 was allowed and predicting no change gives 0.70. A change of insulator was 0.69 eV off for electrons, against 0.64, and 0.87 for holes, against 0.92. Without silica, both were about twice as far off as predicting no change. Against internal photoemission, the conduction edges of insulators other than silica lay 0.5 eV too low on silicon, on average, and 0.5 eV too high on germanium. Barriers for holes were 0.7 eV too high on average, and Al₂O₃'s and HfO₂'s on silicon 0.9 to 2.3 eV too high. Nine of the alloy channels weren't compared, SiGe among them. The channel's gap, which the barrier for electrons subtracts, is unchecked, as are the density, the permittivity and the bonds.", "properties": {}}, "caveats": ["The potential feels no long-range field, and it sets where the ions near the interface end up, and so the interface's dipole. Melting eight pairs again in r²SCAN moved their mean barriers by up to 0.7 eV, and the standard errors leave that out.", "A stack has a gap if r²SCAN gives it over 0.3 eV at its one k-point. The others are averaged in, and the mean is unsound if they are the majority.", "By our own rule, a cell is partly crystallised if its cations' strongest Bragg peak is over half a perfect crystal's. Glassy ones have 0.15 to 0.4 of it, and some lie between.", "The hybrid's gaps of these glasses can miss those of real films by about 2 eV either way. Silica's is 9.9 eV against a measured 8.9 (Afanas'ev and Stesmans, 2000)."], "against_photoemission": "This very pair wasn't compared. In the check's HfO₂ on Ge, the insulator's conduction edge over the channel's valence edge is 0.52 eV above one group's measured value, and the barrier for holes is within 0.1 eV of what follows from that group's gap of the insulator. In the check's Hf₂La₂O₇ on Ge, the insulator's conduction edge over the channel's valence edge is 0.71 eV above one group's measured value, and the barrier for holes is 0.65 eV below what follows from that group's gap of the insulator. This design may miss by another amount.", "this_stack": {"electron_barrier_ev": 1.462, "hole_barrier_ev": 3.048, "r2scan_gap_at_one_k_point_ev": 0.818}, "mean_of_all_stacks": {"electron_barrier_ev": 1.588, "hole_barrier_ev": 2.921, "percent_with_a_gap": 100.0}, "partly_crystallised": false, "strongest_bragg_peak_of_the_cations": 0.212, "mean_atom_of_the_channel_faces": {"bonds_to_insulator_anions": 2.062, "bonds_to_insulator_cations": 0.0, "bonds_along_the_face": 0.0, "share_with_under_four_bonds": 0.062}, "largest_force_left_ev_angstrom": 0.237, "quench_ps": 14.1, "structure_from_learned_potential": {"lattice_angstrom": [[11.361, 0.0, 0.0], [0.0, 11.361, 0.0], [0.0, 0.0, 31.544]], "sites_fractional": [["Ge", 0.9678, 0.9656, 0.4561], ["Ge", 0.2658, 0.256, 0.4469], ["Ge", 0.9965, 0.5219, 0.4554], ["Ge", 0.2305, 0.7026, 0.4501], ["Ge", 0.5211, 0.006, 0.4468], ["Ge", 0.7191, 0.2251, 0.4583], ["Ge", 0.4701, 0.4733, 0.4693], ["Ge", 0.7694, 0.7512, 0.446], ["Ge", 0.1143, 0.3742, 0.4099], ["Ge", 0.3797, 0.1212, 0.4029], ["Ge", 0.1252, 0.8675, 0.4109], ["Ge", 0.3774, 0.5976, 0.4064], ["Ge", 0.6136, 0.3786, 0.4123], ["Ge", 0.8677, 0.119, 0.4111], ["Ge", 0.6265, 0.8648, 0.4031], ["Ge", 0.8797, 0.6212, 0.4003], ["Ge", 0.9944, 0.245, 0.3641], ["Ge", 0.246, 0.9951, 0.3626], ["Ge", 0.0046, 0.7529, 0.3601], ["Ge", 0.2413, 0.4925, 0.3607], ["Ge", 0.5044, 0.2518, 0.3611], ["Ge", 0.7496, 0.9982, 0.361], ["Ge", 0.4923, 0.7408, 0.3619], ["Ge", 0.7443, 0.493, 0.3624], ["Ge", 0.125, 0.125, 0.3151], ["Ge", 0.375, 0.375, 0.3151], ["Ge", 0.125, 0.625, 0.3151], ["Ge", 0.375, 0.875, 0.3151], ["Ge", 0.625, 0.125, 0.3151], ["Ge", 0.875, 0.375, 0.3151], ["Ge", 0.625, 0.625, 0.3151], ["Ge", 0.875, 0.875, 0.3151], ["Ge", 0.0, 0.0, 0.2701], ["Ge", 0.25, 0.25, 0.2701], ["Ge", 0.0, 0.5, 0.2701], ["Ge", 0.25, 0.75, 0.2701], ["Ge", 0.5, 0.0, 0.2701], ["Ge", 0.75, 0.25, 0.2701], ["Ge", 0.5, 0.5, 0.2701], ["Ge", 0.75, 0.75, 0.2701], ["Ge", 0.125, 0.375, 0.2251], ["Ge", 0.375, 0.125, 0.2251], ["Ge", 0.125, 0.875, 0.2251], ["Ge", 0.375, 0.625, 0.2251], ["Ge", 0.625, 0.375, 0.2251], ["Ge", 0.875, 0.125, 0.2251], ["Ge", 0.625, 0.875, 0.2251], ["Ge", 0.875, 0.625, 0.2251], ["Ge", 0.0, 0.25, 0.1801], ["Ge", 0.25, 0.0, 0.1801], ["Ge", 0.0, 0.75, 0.1801], ["Ge", 0.25, 0.5, 0.1801], ["Ge", 0.5, 0.25, 0.1801], ["Ge", 0.75, 0.0, 0.1801], ["Ge", 0.5, 0.75, 0.1801], ["Ge", 0.75, 0.5, 0.1801], ["Ge", 0.125, 0.125, 0.1351], ["Ge", 0.375, 0.375, 0.1351], ["Ge", 0.125, 0.625, 0.1351], ["Ge", 0.375, 0.875, 0.1351], ["Ge", 0.625, 0.125, 0.1351], ["Ge", 0.875, 0.375, 0.1351], ["Ge", 0.625, 0.625, 0.1351], ["Ge", 0.875, 0.875, 0.1351], ["Ge", 0.9935, 0.0044, 0.0889], ["Ge", 0.2516, 0.2527, 0.0909], ["Ge", 0.9928, 0.508, 0.0891], ["Ge", 0.2506, 0.7544, 0.0893], ["Ge", 0.4978, 0.0042, 0.0907], ["Ge", 0.7515, 0.2539, 0.0872], ["Ge", 0.4989, 0.5017, 0.0883], ["Ge", 0.7521, 0.7516, 0.088], ["Ge", 0.131, 0.3869, 0.0507], ["Ge", 0.3812, 0.1366, 0.0459], ["Ge", 0.1238, 0.8842, 0.0459], ["Ge", 0.3831, 0.6376, 0.0438], ["Ge", 0.6305, 0.3881, 0.0416], ["Ge", 0.8782, 0.1301, 0.0405], ["Ge", 0.6288, 0.8861, 0.0473], ["Ge", 0.8785, 0.6372, 0.0384], ["Ge", 0.0173, 0.2653, 0.0043], ["Ge", 0.2622, 0.0018, 0.0035], ["Ge", 0.0337, 0.7468, 0.9951], ["Ge", 0.2326, 0.5296, 0.0057], ["Ge", 0.5272, 0.235, 0.9996], ["Ge", 0.731, 0.0175, 0.997], ["Ge", 0.5011, 0.7784, 0.9994], ["Ge", 0.723, 0.5445, 0.9937], ["Hf", 0.7139, 0.2621, 0.8238], ["O", 0.1388, 0.2358, 0.5513], ["O", 0.5272, 0.8479, 0.9476], ["O", 0.7239, 0.5362, 0.8284], ["O", 0.7266, 0.6495, 0.4851], ["Ti", 0.9933, 0.3687, 0.8272], ["O", 0.198, 0.15, 0.4783], ["O", 0.6274, 0.662, 0.6362], ["O", 0.362, 0.7133, 0.819], ["O", 0.5412, 0.8449, 0.7233], ["O", 0.6107, 0.3618, 0.7812], ["Hf", 0.8373, 0.0327, 0.8955], ["Hf", 0.156, 0.9799, 0.6509], ["O", 0.7911, 0.1072, 0.8412], ["O", 0.7633, 0.898, 0.6001], ["O", 0.112, 0.6171, 0.4715], ["O", 0.0909, 0.5819, 0.6163], ["O", 0.7413, 0.4687, 0.9443], ["Ti", 0.6568, 0.5422, 0.7734], ["O", 0.7903, 0.4846, 0.6603], ["Ti", 0.404, 0.6464, 0.8725], ["O", 0.2198, 0.8203, 0.6172], ["O", 0.0237, 0.8152, 0.9454], ["O", 0.3612, 0.3836, 0.7942], ["O", 0.3577, 0.8755, 0.9921], ["O", 0.9614, 0.9669, 0.6473], ["O", 0.4876, 0.4727, 0.6355], ["Ti", 0.0616, 0.8531, 0.8899], ["O", 0.548, 0.1105, 0.7341], ["O", 0.3659, 0.3521, 0.4728], ["Hf", 0.5334, 0.578, 0.5841], ["O", 0.7933, 0.1482, 0.6065], ["O", 0.0474, 0.7078, 0.8689], ["O", 0.2776, 0.3474, 0.6278], ["Ti", 0.786, 0.0184, 0.6358], ["O", 0.298, 0.5355, 0.8589], ["O", 0.6733, 0.4698, 0.5561], ["O", 0.0207, 0.2671, 0.8903], ["O", 0.348, 0.6713, 0.6637], ["O", 0.2517, 0.0282, 0.9479], ["O", 0.6386, 0.6704, 0.9748], ["Hf", 0.6717, 0.795, 0.9157], ["O", 0.0399, 0.3576, 0.6561], ["O", 0.957, 0.8337, 0.7447], ["O", 0.8642, 0.7397, 0.804], ["Ti", 0.4316, 0.3414, 0.6013], ["Hf", 0.3009, 0.9953, 0.8285], ["O", 0.1516, 0.9603, 0.7939], ["Hf", 0.9623, 0.6429, 0.7541], ["O", 0.4915, 0.4913, 0.8961], ["O", 0.5652, 0.1501, 0.8194], ["O", 0.8183, 0.1736, 0.9305], ["Ti", 0.1214, 0.1519, 0.9119], ["O", 0.5866, 0.5323, 0.714], ["Hf", 0.4112, 0.5039, 0.6942], ["O", 0.9314, 0.3688, 0.9768], ["O", 0.6911, 0.9522, 0.7819], ["Ti", 0.2082, 0.2099, 0.6006], ["O", 0.9082, 0.5053, 0.5014], ["O", 0.7694, 0.9348, 0.9496], ["Ti", 0.1556, 0.8562, 0.7454], ["O", 0.2175, 0.8904, 0.8775], ["Hf", 0.8662, 0.3368, 0.9198], ["O", 0.4137, 0.7095, 0.5791], ["Ti", 0.3794, 0.3927, 0.9215], ["O", 0.309, 0.7302, 0.4962], ["O", 0.5758, 0.6705, 0.7842], ["Ti", 0.085, 0.1148, 0.763], ["O", 0.306, 0.8334, 0.7416], ["O", 0.7079, 0.3446, 0.8785], ["O", 0.3808, 0.6067, 0.748], ["O", 0.861, 0.6321, 0.5829], ["O", 0.6211, 0.0272, 0.6568], ["Hf", 0.2462, 0.2813, 0.8283], ["O", 0.3434, 0.7253, 0.9155], ["Ti", 0.4477, 0.7642, 0.7651], ["Hf", 0.4679, 0.2556, 0.7635], ["O", 0.7827, 0.5985, 0.7406], ["O", 0.0053, 0.5878, 0.6961], ["O", 0.4371, 0.4404, 0.5589], ["Ti", 0.1432, 0.0796, 0.5276], ["O", 0.4592, 0.9208, 0.799], ["O", 0.8778, 0.3817, 0.5855], ["Hf", 0.947, 0.485, 0.6282], ["O", 0.9585, 0.526, 0.8001], ["O", 0.1351, 0.0063, 0.7171], ["O", 0.2936, 0.4664, 0.9606], ["O", 0.4171, 0.333, 0.7107], ["Hf", 0.4725, 0.0596, 0.6221], ["O", 0.6171, 0.1108, 0.4695], ["Hf", 0.8625, 0.9225, 0.7956], ["O", 0.5728, 0.2507, 0.6012], ["Ti", 0.1709, 0.32, 0.6826], ["O", 0.3517, 0.9691, 0.6553], ["O", 0.7881, 0.666, 0.8997], ["O", 0.4879, 0.9218, 0.4913], ["O", 0.826, 0.7361, 0.6652], ["Ti", 0.918, 0.8556, 0.6866], ["O", 0.1451, 0.4276, 0.8133], ["O", 0.6147, 0.1145, 0.9819], ["Hf", 0.2664, 0.5597, 0.7965], ["O", 0.9237, 0.4575, 0.8747], ["Hf", 0.1596, 0.6391, 0.6669], ["O", 0.4647, 0.9207, 0.5875], ["O", 0.0064, 0.0191, 0.5064], ["O", 0.5704, 0.689, 0.8797], ["O", 0.3672, 0.1746, 0.5901], ["Hf", 0.9025, 0.6271, 0.8507], ["O", 0.4679, 0.2901, 0.9526], ["O", 0.1373, 0.68, 0.7688], ["O", 0.8666, 0.3136, 0.8008], ["O", 0.0182, 0.0313, 0.9108], ["O", 0.9283, 0.9099, 0.8559], ["O", 0.283, 0.3085, 0.89], ["Hf", 0.7363, 0.2913, 0.5718], ["O", 0.3311, 0.1507, 0.793], ["O", 0.1178, 0.1986, 0.9695], ["O", 0.8643, 0.8547, 0.4717], ["Ti", 0.7492, 0.7381, 0.6036], ["O", 0.4409, 0.979, 0.8742], ["O", 0.939, 0.0629, 0.7678], ["O", 0.1008, 0.809, 0.6853], ["Hf", 0.663, 0.5251, 0.8876], ["Hf", 0.3584, 0.899, 0.9222], ["O", 0.1274, 0.6267, 0.9841], ["O", 0.2544, 0.9625, 0.527], ["O", 0.1252, 0.2496, 0.7315], ["Ti", 0.5808, 0.992, 0.8281], ["Ti", 0.3671, 0.8028, 0.6284], ["O", 0.6584, 0.695, 0.5588], ["Ti", 0.7845, 0.572, 0.5326], ["O", 0.0833, 0.2179, 0.8114], ["O", 0.1502, 0.0494, 0.5919], ["Ti", 0.6247, 0.9795, 0.7196], ["O", 0.7539, 0.2562, 0.5113], ["O", 0.1821, 0.1616, 0.6583], ["O", 0.7909, 0.9582, 0.6992], ["Ti", 0.7143, 0.5972, 0.6841], ["Hf", 0.3808, 0.8523, 0.5316], ["O", 0.2281, 0.4846, 0.6954], ["O", 0.2232, 0.1166, 0.8654], ["O", 0.6823, 0.9239, 0.872]]}, "structure_after_r2scan": {"lattice_angstrom": [[11.361, 0.0, 0.0], [0.0, 11.361, 0.0], [0.0, 0.0, 31.544]], "sites_fractional": [["Ge", 0.9716, 0.9629, 0.4563], ["Ge", 0.2533, 0.2398, 0.4483], ["Ge", 0.0086, 0.521, 0.4521], ["Ge", 0.2475, 0.6954, 0.4489], ["Ge", 0.5245, 0.0047, 0.4466], ["Ge", 0.7163, 0.2339, 0.4567], ["Ge", 0.4174, 0.4483, 0.4955], ["Ge", 0.7708, 0.7464, 0.4463], ["Ge", 0.1195, 0.3712, 0.4095], ["Ge", 0.3815, 0.121, 0.4042], ["Ge", 0.1322, 0.8652, 0.4101], ["Ge", 0.3947, 0.5903, 0.4034], ["Ge", 0.6028, 0.3929, 0.4089], ["Ge", 0.8722, 0.1222, 0.41], ["Ge", 0.627, 0.8612, 0.4041], ["Ge", 0.8817, 0.6199, 0.4004], ["Ge", 0.9967, 0.2474, 0.3627], ["Ge", 0.249, 0.9966, 0.362], ["Ge", 0.006, 0.753, 0.3601], ["Ge", 0.2457, 0.4934, 0.3604], ["Ge", 0.5035, 0.2522, 0.3606], ["Ge", 0.7498, 0.9976, 0.3617], ["Ge", 0.4948, 0.7424, 0.3601], ["Ge", 0.7453, 0.4942, 0.3608], ["Ge", 0.125, 0.125, 0.3151], ["Ge", 0.375, 0.375, 0.3151], ["Ge", 0.125, 0.625, 0.3151], ["Ge", 0.375, 0.875, 0.3151], ["Ge", 0.625, 0.125, 0.3151], ["Ge", 0.875, 0.375, 0.3151], ["Ge", 0.625, 0.625, 0.3151], ["Ge", 0.875, 0.875, 0.3151], ["Ge", 0.0, 0.0, 0.2701], ["Ge", 0.25, 0.25, 0.2701], ["Ge", 0.0, 0.5, 0.2701], ["Ge", 0.25, 0.75, 0.2701], ["Ge", 0.5, 0.0, 0.2701], ["Ge", 0.75, 0.25, 0.2701], ["Ge", 0.5, 0.5, 0.2701], ["Ge", 0.75, 0.75, 0.2701], ["Ge", 0.125, 0.375, 0.2251], ["Ge", 0.375, 0.125, 0.2251], ["Ge", 0.125, 0.875, 0.2251], ["Ge", 0.375, 0.625, 0.2251], ["Ge", 0.625, 0.375, 0.2251], ["Ge", 0.875, 0.125, 0.2251], ["Ge", 0.625, 0.875, 0.2251], ["Ge", 0.875, 0.625, 0.2251], ["Ge", 0.0, 0.25, 0.1801], ["Ge", 0.25, 0.0, 0.1801], ["Ge", 0.0, 0.75, 0.1801], ["Ge", 0.25, 0.5, 0.1801], ["Ge", 0.5, 0.25, 0.1801], ["Ge", 0.75, 0.0, 0.1801], ["Ge", 0.5, 0.75, 0.1801], ["Ge", 0.75, 0.5, 0.1801], ["Ge", 0.125, 0.125, 0.1351], ["Ge", 0.375, 0.375, 0.1351], ["Ge", 0.125, 0.625, 0.1351], ["Ge", 0.375, 0.875, 0.1351], ["Ge", 0.625, 0.125, 0.1351], ["Ge", 0.875, 0.375, 0.1351], ["Ge", 0.625, 0.625, 0.1351], ["Ge", 0.875, 0.875, 0.1351], ["Ge", 0.9926, 0.004, 0.0893], ["Ge", 0.2508, 0.253, 0.0912], ["Ge", 0.9923, 0.5076, 0.0893], ["Ge", 0.2499, 0.7549, 0.0898], ["Ge", 0.4966, 0.0047, 0.0908], ["Ge", 0.7503, 0.2544, 0.0872], ["Ge", 0.498, 0.5012, 0.0886], ["Ge", 0.7519, 0.7505, 0.0882], ["Ge", 0.1287, 0.3852, 0.0502], ["Ge", 0.3772, 0.1348, 0.0452], ["Ge", 0.1202, 0.8813, 0.0459], ["Ge", 0.38, 0.6358, 0.0439], ["Ge", 0.626, 0.3857, 0.0408], ["Ge", 0.8763, 0.1287, 0.0403], ["Ge", 0.6265, 0.8839, 0.0474], ["Ge", 0.8759, 0.6339, 0.0376], ["Ge", 0.0121, 0.2659, 0.0042], ["Ge", 0.2579, 0.998, 0.0042], ["Ge", 0.032, 0.7417, 0.9957], ["Ge", 0.23, 0.5288, 0.006], ["Ge", 0.5234, 0.2309, 0.9992], ["Ge", 0.7274, 0.016, 0.9978], ["Ge", 0.4945, 0.7799, 0.0005], ["Ge", 0.719, 0.5413, 0.9937], ["Hf", 0.7061, 0.2547, 0.8241], ["O", 0.144, 0.2151, 0.5495], ["O", 0.5194, 0.8442, 0.9476], ["O", 0.7127, 0.5322, 0.8279], ["O", 0.7431, 0.6541, 0.4913], ["Ti", 0.9843, 0.3659, 0.8276], ["O", 0.1757, 0.1257, 0.4732], ["O", 0.6144, 0.6578, 0.6354], ["O", 0.3528, 0.7085, 0.82], ["O", 0.5313, 0.8409, 0.7236], ["O", 0.6029, 0.3548, 0.7813], ["Hf", 0.8313, 0.0281, 0.8965], ["Hf", 0.1345, 0.9701, 0.6515], ["O", 0.7838, 0.0977, 0.8407], ["O", 0.7485, 0.9064, 0.6008], ["O", 0.1273, 0.6124, 0.469], ["O", 0.079, 0.5798, 0.6166], ["O", 0.7326, 0.4644, 0.944], ["Ti", 0.6451, 0.5343, 0.7736], ["O", 0.7716, 0.4818, 0.6583], ["Ti", 0.394, 0.6409, 0.8737], ["O", 0.1927, 0.7997, 0.6197], ["O", 0.0173, 0.8116, 0.9458], ["O", 0.3528, 0.3794, 0.7957], ["O", 0.3514, 0.8708, 0.9919], ["O", 0.9475, 0.9652, 0.647], ["O", 0.4623, 0.4746, 0.6341], ["Ti", 0.0552, 0.849, 0.8907], ["O", 0.533, 0.1054, 0.7345], ["O", 0.3348, 0.3182, 0.4879], ["Hf", 0.5277, 0.5821, 0.5843], ["O", 0.7822, 0.159, 0.6078], ["O", 0.0413, 0.7053, 0.8678], ["O", 0.263, 0.3337, 0.6264], ["Ti", 0.7714, 0.0257, 0.6367], ["O", 0.2864, 0.5317, 0.8598], ["O", 0.6647, 0.4805, 0.5538], ["O", 0.0126, 0.2652, 0.8877], ["O", 0.3329, 0.6657, 0.6656], ["O", 0.2435, 0.023, 0.9485], ["O", 0.6352, 0.668, 0.9746], ["Hf", 0.6652, 0.7888, 0.9172], ["O", 0.0123, 0.3566, 0.6551], ["O", 0.9386, 0.8328, 0.7452], ["O", 0.8523, 0.7369, 0.8047], ["Ti", 0.4212, 0.3407, 0.602], ["Hf", 0.291, 0.9907, 0.8285], ["O", 0.1413, 0.9575, 0.7939], ["Hf", 0.9467, 0.6417, 0.7545], ["O", 0.4819, 0.484, 0.8947], ["O", 0.5563, 0.1444, 0.8204], ["O", 0.816, 0.1709, 0.9302], ["Ti", 0.1142, 0.1513, 0.9117], ["O", 0.5733, 0.5296, 0.713], ["Hf", 0.3954, 0.4985, 0.6957], ["O", 0.9251, 0.3681, 0.9763], ["O", 0.6806, 0.9494, 0.7817], ["Ti", 0.2072, 0.1904, 0.5997], ["O", 0.9234, 0.4984, 0.4993], ["O", 0.7624, 0.9317, 0.9496], ["Ti", 0.1445, 0.8523, 0.7464], ["O", 0.211, 0.8866, 0.8772], ["Hf", 0.8593, 0.335, 0.9198], ["O", 0.3948, 0.6975, 0.5794], ["Ti", 0.3738, 0.3846, 0.9223], ["O", 0.3312, 0.7186, 0.4945], ["O", 0.5628, 0.6637, 0.7836], ["Ti", 0.0733, 0.1123, 0.7622], ["O", 0.2947, 0.8269, 0.7434], ["O", 0.7016, 0.3391, 0.8779], ["O", 0.3657, 0.5995, 0.7487], ["O", 0.8464, 0.6428, 0.5822], ["O", 0.6065, 0.0283, 0.6573], ["Hf", 0.2372, 0.2777, 0.8295], ["O", 0.3339, 0.7219, 0.9162], ["Ti", 0.4378, 0.7616, 0.7664], ["Hf", 0.457, 0.2518, 0.7646], ["O", 0.7702, 0.5907, 0.7405], ["O", 0.9867, 0.5881, 0.6949], ["O", 0.4204, 0.4404, 0.5552], ["Ti", 0.1462, 0.0588, 0.5261], ["O", 0.4506, 0.9144, 0.7997], ["O", 0.8685, 0.4055, 0.5795], ["Hf", 0.9324, 0.4925, 0.629], ["O", 0.949, 0.524, 0.7999], ["O", 0.1267, 0.0034, 0.7171], ["O", 0.2958, 0.4631, 0.9618], ["O", 0.4084, 0.3287, 0.7116], ["Hf", 0.4496, 0.0373, 0.6299], ["O", 0.6232, 0.1127, 0.4651], ["Hf", 0.8509, 0.9216, 0.7977], ["O", 0.5699, 0.284, 0.5978], ["Ti", 0.1461, 0.3163, 0.6793], ["O", 0.3272, 0.9475, 0.6595], ["O", 0.7798, 0.6609, 0.8994], ["O", 0.4997, 0.9271, 0.4938], ["O", 0.8072, 0.7373, 0.6658], ["Ti", 0.8995, 0.8554, 0.6875], ["O", 0.1361, 0.4238, 0.8132], ["O", 0.6117, 0.111, 0.9814], ["Hf", 0.2547, 0.5576, 0.7978], ["O", 0.915, 0.4559, 0.8746], ["Hf", 0.144, 0.638, 0.6675], ["O", 0.4477, 0.9068, 0.5917], ["O", 0.0055, 0.9991, 0.5093], ["O", 0.5611, 0.6837, 0.8812], ["O", 0.3756, 0.1658, 0.5963], ["Hf", 0.8947, 0.6248, 0.8513], ["O", 0.4653, 0.2802, 0.9508], ["O", 0.1238, 0.6774, 0.767], ["O", 0.8578, 0.3092, 0.8014], ["O", 0.0117, 0.0296, 0.9107], ["O", 0.9213, 0.9047, 0.8571], ["O", 0.2699, 0.3052, 0.8917], ["Hf", 0.7311, 0.3011, 0.5708], ["O", 0.3215, 0.1467, 0.7934], ["O", 0.1108, 0.2013, 0.9679], ["O", 0.8654, 0.8546, 0.468], ["Ti", 0.7295, 0.7462, 0.6016], ["O", 0.4333, 0.9764, 0.8743], ["O", 0.9283, 0.0585, 0.7676], ["O", 0.0827, 0.8076, 0.6871], ["Hf", 0.6533, 0.5199, 0.8875], ["Hf", 0.351, 0.8954, 0.9228], ["O", 0.1261, 0.6237, 0.9823], ["O", 0.2623, 0.9462, 0.5224], ["O", 0.1077, 0.2454, 0.7284], ["Ti", 0.5698, 0.9868, 0.8309], ["Ti", 0.3423, 0.7887, 0.6281], ["O", 0.628, 0.7167, 0.5602], ["Ti", 0.8021, 0.5585, 0.5321], ["O", 0.0768, 0.2147, 0.8096], ["O", 0.1637, 0.0281, 0.5906], ["Ti", 0.6149, 0.9757, 0.723], ["O", 0.7436, 0.266, 0.5106], ["O", 0.1498, 0.1551, 0.6545], ["O", 0.7772, 0.9628, 0.6988], ["Ti", 0.7007, 0.5949, 0.6841], ["Hf", 0.3935, 0.8441, 0.531], ["O", 0.2124, 0.4766, 0.6925], ["O", 0.2156, 0.1131, 0.8651], ["O", 0.6751, 0.9166, 0.872]]}, "definitions": "The barrier for holes is the channel's valence edge less the insulator's, and that for electrons is the insulator's conduction edge less the channel's. By our own rule, the glass's valence edge passes over one filled level for every 20 anions, which in oxides usually puts it 0.2 to 0.7 eV under the highest, and with nitrogen can put it further. Its conduction edge passes over up to as many empty levels that are spread over fewer than ten atoms.", "run_times": ["r²SCAN and HSE06 on the channel's crystal in our DFT code (8 atoms): 44 s on 16 vCPUs (Intel Xeon).", "melt, quench and vibrations of the glass with PET-MAD, 6 runs (102 atoms): 2,140 to 2,190 s each on 4 vCPUs (AMD EPYC).", "r²SCAN relaxation of the glass in our DFT code, 6 runs (102 atoms): 198 to 529 s each on 16 vCPUs (AMD EPYC, Intel Xeon).", "levels of the glass in our DFT code, once with HSE06 and twice with dielectric-dependent PBE0, 6 runs (102 atoms): 435 to 1,007 s each on 16 vCPUs (AMD EPYC, Intel Xeon).", "melt and quench of the insulator on the channel with PET-MAD, 10 runs (230 atoms): 632 to 1,403 s each on 16 vCPUs (AMD EPYC, Intel Xeon).", "r²SCAN relaxation of the stack in our DFT code, 10 runs (230 atoms): 281 to 1,574 s each on 16 vCPUs (AMD EPYC, Intel Xeon)."]}